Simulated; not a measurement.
{"formula": "MoSe2", "space_group": "P6_3/mmc", "property": "the elastic constants, and the bulk, shear and Young's moduli", "method": {"name": "small strains, starting from the crystal as relaxed in revPBE+D3", "program": "our DFT code", "run_in": "revPBE+D3", "as_run": ["Our DFT code strained the relaxed crystal, in revPBE+D3."], "by_quantity": ["bulk modulus: revPBE+D3, Hill's mean"], "in_general": "The cell is strained slightly along each independent direction, its atoms are relaxed, and the elastic constants are read from the stresses, in the ground state's own method and magnetic order. The moduli are Hill's means for a dense polycrystal at 0 K. They say how a perfect crystal gives at first, and nothing of when it yields or breaks. Our DFT code, VASP or ABINIT gives the forces and stresses, and our own scripts fit the constants to them. Outside our DFT code they also relax the atoms, and they correct VASP's stress for its cutoff."}, "notes": ["Our DFT code strained the relaxed crystal, in revPBE+D3."], "structure": {"cell": {"a": 3.252, "c": 12.4}, "sites": [["Mo", "2c", "1/3", "2/3", 0.25], ["Se", "4f", "1/3", "2/3", 0.6147]], "relaxed_in": "revPBE+D3", "starting_structure": "a calculated one from the Materials Project"}, "values": {"bulk_modulus_in_GPa": 68, "shear_modulus_in_GPa": 53, "Young's_modulus_in_GPa": 125}, "notes_on_the_results": {"notes": ["Elastic constants in GPa (atoms relaxed under strains of about 1%, x along a and y in the plane of a and b): C₁₁ = 197, C₁₂ = 41.0, C₁₃ = 18.0, C₃₃ = 100, C₄₄ = 33.6.", "A polycrystal, by Hill's mean: bulk modulus 67.7 GPa, shear modulus 52.6 GPa, Young's modulus 125 GPa, Poisson's ratio 0.19."]}, "run_times": {"this_calculation": ["Our DFT code, revPBE+D3 relaxation in a fixed cell for the elastic constants, 3 runs (6 atoms, 676 k-points): from 12 s to 27 s (both of those: 4 steps) on 4 vCPUs, summing to 51 s.", "Our DFT code, revPBE+D3 relaxation in a fixed cell for the elastic constants, 2 runs (6 atoms, 676 k-points, 6 steps): 81 to 83 s each on 16 vCPUs (Intel Xeon).", "Our DFT code, revPBE+D3 single point for the elastic constants (6 atoms, 676 k-points): 8 s on 4 vCPUs (Intel Xeon).", "Together these used 48 vCPU-minutes."]}}